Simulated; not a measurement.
{"material": "amorphous Hf₇₆La₁₄Al₁₀ oxide", "family": "amorphous high-κ oxides", "design": {"base": "Hf", "second": "Al", "second_percent": 10, "third": "La", "third_percent": 14, "fourth": null, "fourth_percent": 0, "nitrogen": 0}, "nominal_atomic_percent": {"Al": 3.47, "Hf": 26.39, "La": 4.86, "O": 65.28}, "method": "One cell of this glass, which learned potentials quenched from the melt and DFT then relaxed. One cell's values scatter about the glass's. Springs kept the hot anions from pairing. So fast a quench leaves more disorder than a real glass has, and the composition may really crystallise or unmix. VASP then calculated the cells in r²SCAN+rVV10 at one k-point, without spin. A cell counts as relaxed if no force is over 0.15 eV/Å. A learned potential proposes how the ions follow a strain or a field, and directions in which it slides are pinned. That can leave one cell's modulus a fifth too high. The moduli are Voigt's averages, an upper bound. Neighbours are counted within 1.32 times the cation's usual distance to its three nearest anions, and their means are over the cations. The mean bond length averages each kind of bond's median. The formation energy is from the elements' crystals and molecules, whose runs had their own cutoff and k-meshes, with no correction. The electrons' responses are plain r²SCAN's. The spectrum is of independent electrons on a finer mesh, with the empty bands raised by HSE06's shift. Tauc's line is fitted where α is 30,000 to 200,000 per cm, and no gap is given where it ends well below the cells' lowest transitions. The index is at 633 nm, from ε∞ in a finite field, with that spectrum's dispersion.", "check_against_measurements": {"summary": "Against measurements on dense films and bulk glasses of oxides and oxynitrides, this method's mean error, and its root-mean-square error in a change, were: density 1% low and 5% (45 cases); Young's modulus 18% low and 21% (29 cases); index 1% high and 3% (34 cases); dielectric constant κ 3% low and 37% (76 cases); Tauc gap 13% low and 23% (31 cases, and 1 with no value). Over amorphous materials of all sorts, they were 1% high and 2% for 50 bond lengths, and 1% high and 13% for 53 coordination numbers. No formation energy or thermal conductivity was compared.", "properties": {"density": {"bar": "met", "least_change_taken_as_resolved": "12%"}, "Young's modulus": {"bar": "missed, with an error in a change of 21% (23% among films), against a bar of 11% and 64% for predicting no change", "least_change_taken_as_resolved": "26%"}, "refractive index": {"bar": "missed, with an error in a change of 4.1% among films, against a bar of 3.5% and 19% for predicting no change", "least_change_taken_as_resolved": "7%"}, "dielectric constant κ": {"bar": "missed, with an error in a change of 37% (45% among films), against a bar of 15% and 90% for predicting no change", "least_change_taken_as_resolved": "57%"}, "Tauc gap": {"bar": "missed, with an error in a change of 23%, against a bar of 9% and 39% for predicting no change", "least_change_taken_as_resolved": "26%"}, "mean bond length": {"bar": "missed, with an error in a change of 2.7% among films, against a bar of 2% and 22% for predicting no change", "least_change_taken_as_resolved": "4%"}, "mean coordination number": {"bar": "missed, with an error in a change of 13% (15% among films), against a bar of 10% and 69% for predicting no change", "least_change_taken_as_resolved": "17%"}}}, "atoms_in_the_cell": {"Al": 4, "Hf": 26, "La": 4, "O": 64}, "density_g_per_cm3": 8.529, "youngs_modulus_gpa": 142.419, "mean_coordination": 6.265, "mean_bond_length_angstrom": 2.139, "formation_energy_ev_per_atom": -3.709, "static_dielectric_constant": 16.824, "refractive_index": 2.044, "tauc_gap_ev": 5.635, "bulk_modulus_gpa": 114.562, "shear_modulus_gpa": 55.081, "electronic_dielectric_constant": 4.068, "hse06_gap_between_levels_at_gamma_ev": 5.498, "failures": [], "structure_from_the_learned_potential": {"cubic_cell_side_angstrom": 10.752, "positions_angstrom": {"Al": [[10.313, 0.175, 7.966], [7.544, 8.447, 8.371], [9.507, 8.359, 6.251], [1.611, 1.563, 6.867]], "Hf": [[5.358, 4.166, 1.836], [4.521, 0.178, 8.349], [4.816, 7.319, 5.16], [7.349, 0.367, 6.427], [7.154, 6.993, 0.423], [7.512, 2.489, 4.08], [3.538, 3.506, 9.142], [4.534, 6.456, 8.184], [9.476, 5.855, 8.705], [6.837, 3.596, 9.018], [2.358, 8.727, 2.958], [1.124, 1.827, 10.362], [8.951, 1.038, 1.078], [2.645, 5.423, 3.477], [10.418, 10.719, 4.356], [10.363, 8.829, 9.883], [4.289, 8.564, 10.598], [4.08, 10.665, 5.052], [5.777, 1.421, 0.21], [2.864, 1.56, 2.624], [9.36, 3.067, 6.589], [1.659, 4.66, 6.515], [8.879, 4.218, 0.797], [10.13, 7.267, 2.704], [2.014, 9.002, 7.066], [7.745, 6.069, 5.417]], "La": [[1.624, 6.118, 0.076], [4.877, 3.253, 5.865], [7.042, 9.345, 3.095], [0.004, 3.376, 3.514]], "O": [[8.895, 1.271, 7.532], [10.555, 4.827, 7.321], [9.229, 9.399, 7.975], [4.998, 10.483, 10.352], [9.19, 10.703, 2.702], [7.207, 2.5, 6.179], [9.838, 5.29, 2.208], [5.776, 8.188, 1.181], [2.037, 3.646, 10.421], [8.434, 2.779, 2.34], [0.992, 5.198, 4.682], [0.927, 9.8, 8.672], [0.394, 8.974, 3.496], [6.702, 0.695, 4.325], [0.445, 0.151, 6.314], [2.914, 0.233, 6.917], [3.275, 1.542, 9.344], [7.73, 2.568, 10.618], [5.497, 9.172, 5.058], [7.032, 5.215, 1.495], [3.869, 5.319, 1.827], [0.596, 1.673, 8.38], [3.629, 7.289, 3.577], [3.847, 6.639, 10.076], [8.357, 7.206, 7.144], [5.936, 3.73, 3.766], [2.706, 5.275, 8.233], [3.662, 10.38, 3.009], [8.332, 7.757, 1.856], [6.105, 7.536, 9.203], [6.514, 6.838, 4.102], [8.634, 4.275, 4.962], [8.534, 7.787, 9.793], [8.693, 9.788, 5.419], [3.504, 7.457, 6.777], [3.618, 1.8, 4.562], [5.932, 6.256, 6.528], [10.749, 7.97, 0.85], [2.025, 0.833, 0.979], [5.241, 3.612, 10.549], [2.725, 8.579, 0.98], [0.45, 8.05, 6.417], [0.666, 2.877, 5.962], [1.041, 1.127, 3.554], [5.923, 1.771, 8.863], [10.262, 4.893, 10.242], [5.281, 0.794, 6.519], [0.308, 7.104, 9.053], [1.409, 6.722, 2.522], [6.578, 9.851, 7.841], [9.338, 1.767, 4.832], [2.624, 9.273, 5.07], [2.227, 3.522, 2.812], [8.193, 4.325, 7.725], [3.648, 9.1, 8.662], [5.179, 4.439, 8.152], [10.378, 2.579, 0.82], [9.19, 7.273, 4.665], [4.747, 2.131, 1.801], [7.776, 5.267, 9.964], [2.822, 2.973, 7.171], [7.079, 0.311, 1.193], [3.517, 5.122, 5.304], [9.99, 0.149, 10.349]]}}, "structure_relaxed_by_dft": {"cubic_cell_side_angstrom": 10.72, "positions_angstrom": {"Al": [[10.269, 0.193, 8.007], [7.523, 8.428, 8.373], [9.453, 8.333, 6.246], [1.608, 1.557, 6.845]], "Hf": [[5.351, 4.152, 1.834], [4.505, 0.163, 8.321], [4.815, 7.243, 5.12], [7.322, 0.37, 6.41], [7.127, 6.973, 0.431], [7.504, 2.483, 4.071], [3.548, 3.508, 9.122], [4.502, 6.488, 8.148], [9.456, 5.846, 8.672], [6.83, 3.604, 8.961], [2.317, 8.712, 2.933], [1.145, 1.823, 10.321], [8.927, 1.031, 1.055], [2.638, 5.425, 3.468], [10.397, 10.676, 4.365], [10.346, 8.801, 9.862], [4.278, 8.535, 10.575], [4.059, 10.623, 5.026], [5.769, 1.427, 0.184], [2.868, 1.553, 2.611], [9.362, 3.049, 6.58], [1.663, 4.654, 6.498], [8.859, 4.194, 0.781], [10.083, 7.226, 2.718], [1.985, 8.978, 7.028], [7.728, 6.011, 5.443]], "La": [[1.622, 6.094, 0.091], [4.864, 3.227, 5.859], [6.999, 9.338, 3.069], [0.009, 3.344, 3.497]], "O": [[8.856, 1.279, 7.538], [10.544, 4.792, 7.316], [9.206, 9.369, 7.963], [4.979, 10.45, 10.314], [9.175, 10.701, 2.694], [7.182, 2.5, 6.174], [9.814, 5.254, 2.197], [5.753, 8.17, 1.199], [2.046, 3.644, 10.399], [8.4, 2.756, 2.314], [0.991, 5.194, 4.671], [0.95, 9.791, 8.656], [0.35, 8.934, 3.482], [6.682, 0.693, 4.322], [0.434, 0.15, 6.326], [2.903, 0.238, 6.914], [3.255, 1.541, 9.344], [7.718, 2.549, 10.554], [5.464, 9.116, 5.023], [7.022, 5.19, 1.478], [3.872, 5.316, 1.83], [0.585, 1.709, 8.346], [3.595, 7.299, 3.558], [3.853, 6.603, 10.066], [8.328, 7.185, 7.159], [5.92, 3.709, 3.765], [2.717, 5.277, 8.198], [3.672, 10.343, 2.987], [8.294, 7.726, 1.875], [6.091, 7.53, 9.206], [6.496, 6.725, 4.094], [8.636, 4.236, 4.938], [8.515, 7.781, 9.794], [8.654, 9.754, 5.406], [3.464, 7.442, 6.702], [3.598, 1.794, 4.555], [5.93, 6.274, 6.556], [10.692, 7.939, 0.864], [2.002, 0.807, 0.988], [5.246, 3.604, 10.514], [2.689, 8.553, 0.956], [0.426, 8.019, 6.392], [0.688, 2.869, 5.923], [1.055, 1.105, 3.548], [5.869, 1.786, 8.812], [10.242, 4.871, 10.198], [5.259, 0.777, 6.492], [0.329, 7.097, 9.016], [1.394, 6.708, 2.515], [6.558, 9.83, 7.84], [9.315, 1.744, 4.836], [2.534, 9.311, 5.028], [2.229, 3.517, 2.785], [8.167, 4.365, 7.644], [3.666, 9.022, 8.609], [5.176, 4.455, 8.131], [10.36, 2.569, 0.817], [9.139, 7.231, 4.681], [4.739, 2.124, 1.785], [7.76, 5.252, 9.913], [2.816, 2.966, 7.169], [7.061, 0.294, 1.166], [3.549, 5.132, 5.275], [9.956, 0.171, 10.247]]}}, "run_times": ["melt and quench on the learned potential PET-MAD-S 1.6 (with VASP's single points, to correct its pressure), 6 runs (98 atoms): 3,869 to 9,129 s each on 4 vCPUs (AMD EPYC, Intel Xeon).", "r²SCAN+rVV10 relaxation in VASP, 6 runs (98 atoms): 571 to 8,582 s each on 16 vCPUs (AMD EPYC).", "r²SCAN response to a field in VASP, 4 runs (98 atoms): 1,157 to 2,468 s each on 16 vCPUs (AMD EPYC, Intel Xeon).", "r²SCAN+rVV10 force constants in VASP, 4 runs (98 atoms): 894 to 2,501 s each on 16 vCPUs (AMD EPYC).", "r²SCAN+rVV10 elastic constants in VASP, 6 runs (98 atoms): 1,133 to 1,639 s each on 16 vCPUs (AMD EPYC).", "HSE06 levels in VASP, 4 runs (98 atoms): 209 to 453 s each on 16 vCPUs (AMD EPYC, Intel Xeon).", "r²SCAN optical spectrum in VASP, 4 runs (98 atoms): 553 to 1,128 s each on 16 vCPUs (AMD EPYC, Intel Xeon)."]}